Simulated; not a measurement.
{"formula": "Sc2ZrRh", "space_group": "Imm2", "property": "electric field gradients and quadrupole couplings", "method": {"name": "r²SCAN", "program": "dft", "known_error": "In our tests on 74 crystals, 83 quadrupole couplings of various elements lay typically 10% from the measured ones, and within 25% four times in five, though small ones can be far off."}, "notes": ["The gradients are for atoms at rest. Vzz is the tensor's principal value of largest size. A coupling is the size of eQVzz/h, for the isotope's tabulated quadrupole moment Q (Stone, IAEA, INDC(NDS)-0833, 2021). A site's number counts its element's sites in the structure's order."], "caution": "Some of these results are doubtful; see the notes after them.", "structure": {"cell": {"a": 3.393, "b": 4.881, "c": 9.838}, "sites": [["Sc", "2a", 0, 0, 0], ["Sc", "2b", 0, 0.5, 0.2087], ["Zr", "2a", 0, 0, 0.4196], ["Rh", "2b", 0, 0.5, 0.7114]], "relaxed_in": "r²SCAN", "starting_structure": "a calculated one from the Alexandria database"}, "values": {"sites": {"Sc1": {"Vzz_1e21_V_per_m2": 2.9, "asymmetry": 0.44, "Vzz_axis": "along b", "isotope": "45Sc", "quadrupole_coupling_size_MHz": 15.4, "highest_NQR_line_MHz": 3.24}, "Sc2": {"Vzz_1e21_V_per_m2": -1.77, "asymmetry": 0.73, "Vzz_axis": "along b", "isotope": "45Sc", "quadrupole_coupling_size_MHz": 9.4, "highest_NQR_line_MHz": 1.9}, "Zr": {"Vzz_1e21_V_per_m2": 9.57, "asymmetry": 0.42, "isotope": "91Zr", "quadrupole_coupling_size_MHz": 40.7, "highest_NQR_line_MHz": 11.8}, "Rh": {"Vzz_1e21_V_per_m2": -10.3, "asymmetry": 0.08}}}, "ground_state": {"method": "r²SCAN", "program": "dft", "energy_above_hull_meV_per_atom": 58, "magnetic_order": "none"}, "notes_on_the_results": {"notes": ["At Zr and Rh, a coarser mesh of k-points may change the gradient by up to a quarter, or by 0.04 × 10²¹ V/m² where it is small."]}, "run_times": {"this_property": ["r²SCAN single point with electric field gradients, 2 runs (4 atoms): 16 s (5,184 k-points) and 34 s (12,288 k-points) on 16 vCPUs (AMD EPYC)."]}}